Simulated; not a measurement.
{"formula": "NaNiZr2F11", "space_group": "C2/m", "property": "band gap", "method": {"name": "HSE06, without phonons or spin–orbit coupling", "program": "dft", "known_error": "In our tests on 44 magnetic insulators of 3d metals, HSE06 missed the measured gap, mostly an edge of absorption, by 0.7 eV on average, and was usually too wide."}, "notes": ["Whether the gap is direct is judged in the zone of the magnetic cell, which is twice as large as the crystal's primitive cell and folds its bands.", "Excitations within a partly filled d shell can absorb light far below this gap.", "The remaining notes are on the crystal's structure and ground state.", "r²SCAN+U can choose the wrong magnetic order, or give one to a crystal that really has none."], "values": {"band_gap_eV": 6.55, "gap_type": "direct", "least_direct_gap_eV": 6.55, "sizes_of_the_largest_moments_within_atomic_spheres_μB": {"Ni": 1.78}}, "structure": {"cell": {"a": 9.087, "b": 6.686, "c": 7.756, "beta": 116.34}, "sites": [["Na", "2a", 0, 0, 0], ["Ni", "2c", 0, 0, 0.5], ["Zr", "4i", 0.4926, 0, 0.7631], ["F", "2d", 0, 0.5, 0.5], ["F", "4g", 0, 0.3271, 0], ["F", "4i", 0.2443, 0, 0.6497], ["F", "4i", 0.2677, 0, 0.1076], ["F", "8j", 0.0174, 0.203, 0.3145]], "relaxed_in": "r²SCAN+U (U = 2.4 eV on Ni)", "starting_structure": "a measured one from the Crystallography Open Database"}, "ground_state": {"method": "r²SCAN+U", "program": "dft", "energy_above_hull_meV_per_atom": 8, "band_gap_eV": 5.48, "magnetic_order": "antiferromagnetic"}, "run_times": {"this_property": ["HSE06 single point with band energies (30 atoms, 18 k-points, bands at 6 k-points, spin-polarised): 83 s on 16 vCPUs (AMD EPYC)."]}}